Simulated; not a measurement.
{"conductor": "CuAl2 (θ phase)", "space_group": "I4/mcm (140)", "shape": "a free-standing (110) film with both faces ending in Al that, as cut, lies 1.35 Å above the next layer, of Al", "atoms_in_the_bare_cut's_repeat": "Al10Cu4", "cover_on_the_upper_face": "F", "nominal_thickness_nm_at_r²SCAN's_lattice": 0.99, "series": ["The (110) films of CuAl2 (θ phase) with both faces ending in Al that, as cut, lies 1.35 Å above the next layer, of Al, with F on the upper face", "Covers on the 0.99 nm (110) film of CuAl2 (θ phase) with both faces ending in Al that, as cut, lies 1.35 Å above the next layer, of Al"], "about": "The ballistic conductance counts the channels that are open along the current, with the atoms at rest. It's the most that this perfect periodic structure could pass, with ideal contacts, and isn't a resistivity: a real line conducts far less once it's longer than a mean free path, and roughness can scatter its surface's states most.", "method": "Plane-wave PAW DFT in VASP, in r²SCAN, PBEsol and RPBE, at 450 eV, with the datasets F, Al and Cu, about 13 Å of vacuum and no dipole correction. The structure is r²SCAN's, and in PBEsol and RPBE it's scaled evenly to that method's own bulk volume, without being relaxed again. The self-consistent run, which gives the work function, has a Gaussian smearing of 0.06 eV, and k-points that span 60 Å or more. In its fixed potential we took the bands and their slopes at 240 k-points in r²SCAN. Our own script then continued each level linearly across its cell of that mesh, found the chemical potential at 300 K, and averaged the number of open channels over the electrons' energies. The bulk's values are calculated likewise, along the same direction. The nominal thickness is that of a layer that holds the conductor's atoms at the bulk's mean volume for an atom. The adsorption energy is over the bare film and half of a molecule of F2, at 0 K and with no zero-point energy, so a negative one binds. 1 fΩ m² is 10⁻¹⁵ Ω m², and one quantum is 77.5 µS.", "structure_found_by": "It's a flat cut through the crystal. It keeps r²SCAN's bulk lattice along its plane, in the shortest repeat. PBEsol relaxed all its atoms, both as cut and from a shaken start with no symmetry. The shaken one ended no lower, to within 6 meV, so r²SCAN then relaxed the other. Longer repeats and other packings weren't searched, so it needn't be the lowest form, and a real film might reconstruct or break up. One F atom in each repeat was then set on the upper face at 6 places in turn, and the whole film was shaken and relaxed in PBEsol. Those ended up to 0.34 eV apart, and r²SCAN relaxed the lowest, in any symmetry that it nearly had and that cost it no energy. Other coverages, other orders and starts beneath the face weren't tried. The cover has one atom in each repeat of the bare film, or 4.9 per nm². It's perfectly ordered, so it changes the bands but scatters nothing. Its atoms lie 4.8 Å apart, in rows that are 4.2 Å apart and run at 0° to [001] and 61° to [1-1-1]. r²SCAN's relaxation has 0.1 eV of smearing, and k-points that span 40 Å or more. With those it also tried a start with parallel moments and one with mixed signs. No moment of 0.1 μB stayed that lowers the cell by 3 meV, so the final runs start with no spin.", "tests": "Our sums gave free electrons' exact conductance within 1% in one, two and three dimensions, but they can miscount at a node or a small gap, usually upwards, unless the mesh there is very fine. Several metals' bulk conductances are within about 1% of those that a second code, our DFT code, gave by another method, and CoSi's and CuAl2's within 3%. A finer mesh moved most tested bulks' by at most about 1%. In seven films, of Cu, Ru, Mo, NiAl, MoP, CoSi and NbAs, a cutoff of 600 eV, 5 Å more vacuum, denser k-points or a finer mesh for the bands moved r²SCAN's conductance by at most 1.1%, its excess energy by 0.4% and its work function by 0.03 eV (0.7%). ", "lab_check": "The conductance hasn't been checked against measurements. The work functions missed our check, on 24 clean faces of ten elements, in films of 1.5 nm or more, against Derry, Kern and Worth's recommended values (as arXiv:1902.07811 quotes them). On average r²SCAN's were 0.28 eV (5.9%) off, PBEsol's 0.20 eV (4.2%) and RPBE's 0.41 eV (8.7%), mostly too low, where our mark was 5%. Their changes between faces were 38 to 43% off, against a mark of 35%, though about 89% had the right sign.", "results": {"r²SCAN": {"ballistic_conductance_along": {"[001]": {"in_quanta_of_2e2_over_h_per_nm_of_width": 7.09, "per_area_of_the_cross_section_per_fOhm_m2": 0.556, "the_bulk's_per_fOhm_m2": 1.11, "over_the_bulk's": 0.498, "over_the_bare_film's": 0.609, "quanta_with_the_chemical_potential_shifted_by_eV": {"-0.2": 7.07, "-0.1": 7.3, "+0.1": 6.51, "+0.2": 5.98}, "conductivity_over_the_bulk's_if_all_states_had_one_lifetime": 0.298}, "[1-1-1]": {"in_quanta_of_2e2_over_h_per_nm_of_width": 7.57, "per_area_of_the_cross_section_per_fOhm_m2": 0.593, "the_bulk's_per_fOhm_m2": 0.955, "over_the_bulk's": 0.621, "over_the_bare_film's": 0.634, "quanta_with_the_chemical_potential_shifted_by_eV": {"-0.2": 7.78, "-0.1": 7.71, "+0.1": 6.72, "+0.2": 6.32}, "conductivity_over_the_bulk's_if_all_states_had_one_lifetime": 0.415}}, "density_of_states_at_the_chemical_potential_per_eV_and_atom_of_the_conductor": 0.323, "the_bulk's_density_of_states": 0.309, "mean_of_the_two_faces'_work_functions_eV": 4.38, "adsorption_energy_eV_per_atom": -4.85}, "PBEsol": {"lengths_scaled_by": 1.0025, "ballistic_conductance_along": {"[001]": {"in_quanta_of_2e2_over_h_per_nm_of_width": 7.41, "per_area_of_the_cross_section_per_fOhm_m2": 0.579, "the_bulk's_per_fOhm_m2": 1.14, "over_the_bulk's": 0.506, "over_the_bare_film's": 0.625, "quanta_with_the_chemical_potential_shifted_by_eV": {"-0.2": 6.97, "-0.1": 7.5, "+0.1": 6.61, "+0.2": 6.24}, "conductivity_over_the_bulk's_if_all_states_had_one_lifetime": 0.294}, "[1-1-1]": {"in_quanta_of_2e2_over_h_per_nm_of_width": 7.87, "per_area_of_the_cross_section_per_fOhm_m2": 0.615, "the_bulk's_per_fOhm_m2": 0.983, "over_the_bulk's": 0.626, "over_the_bare_film's": 0.635, "quanta_with_the_chemical_potential_shifted_by_eV": {"-0.2": 7.88, "-0.1": 7.82, "+0.1": 7.08, "+0.2": 6.83}, "conductivity_over_the_bulk's_if_all_states_had_one_lifetime": 0.416}}, "density_of_states_at_the_chemical_potential_per_eV_and_atom_of_the_conductor": 0.359, "the_bulk's_density_of_states": 0.327, "mean_of_the_two_faces'_work_functions_eV": 4.36, "adsorption_energy_eV_per_atom": -4.57}, "RPBE": {"lengths_scaled_by": 1.0202, "ballistic_conductance_along": {"[001]": {"in_quanta_of_2e2_over_h_per_nm_of_width": 7.33, "per_area_of_the_cross_section_per_fOhm_m2": 0.563, "the_bulk's_per_fOhm_m2": 1.13, "over_the_bulk's": 0.499, "over_the_bare_film's": 0.625, "quanta_with_the_chemical_potential_shifted_by_eV": {"-0.2": 6.71, "-0.1": 7.37, "+0.1": 6.49, "+0.2": 6.28}, "conductivity_over_the_bulk's_if_all_states_had_one_lifetime": 0.281}, "[1-1-1]": {"in_quanta_of_2e2_over_h_per_nm_of_width": 7.96, "per_area_of_the_cross_section_per_fOhm_m2": 0.611, "the_bulk's_per_fOhm_m2": 0.971, "over_the_bulk's": 0.629, "over_the_bare_film's": 0.633, "quanta_with_the_chemical_potential_shifted_by_eV": {"-0.2": 7.86, "-0.1": 7.84, "+0.1": 7.22, "+0.2": 6.94}, "conductivity_over_the_bulk's_if_all_states_had_one_lifetime": 0.405}}, "density_of_states_at_the_chemical_potential_per_eV_and_atom_of_the_conductor": 0.381, "the_bulk's_density_of_states": 0.335, "mean_of_the_two_faces'_work_functions_eV": 4.26, "adsorption_energy_eV_per_atom": -4.35}}, "agreement_on_the_conductance_per_area": {"[001]": {"range_across_methods_as_percent_of_their_mean": 4, "it_is": "below the bulk's in every method"}, "[1-1-1]": {"range_across_methods_as_percent_of_their_mean": 4, "it_is": "below the bulk's in every method"}}, "inside_the_film": {"about": "In r²SCAN. The shares of the conductance along [001] weigh each state by its projections on the atoms' spheres, which favour d orbitals.", "layers": 9, "spacings_of_the_top_layers_in_the_bulk_and_here_A": [[1.349, 1.478], [0.77, 0.616], [0.77, 0.844]], "the_cover": {"atoms_per_nm2": 4.9, "height_over_the_conductor's_highest_atom_A": 1.1, "bonds_within_1.25_times_its_shortest_A": {"Al": [1.85, 1.85]}, "percent_of_the_conductance": 1.4}, "percent_of_the_conductance_by_layer_from_the_top": [["Al2", 6.9], ["Al", 4.3], ["Cu2", 22.9], ["Al", 5.5], ["Al2", 10.0], ["Al", 5.1], ["Cu2", 28.4], ["Al", 4.6], ["Al2", 10.9]]}, "structure_in_r²SCAN": {"repeat_A": [[4.7938, 0.0, 0.0], [2.3969, 4.2391, 0.0]], "currents'_directions": {"[001]": [1.0, 0.0, 0.0], "[1-1-1]": [0.492, -0.87, 0.0]}, "atoms_A": [["Al", 4.794, 3.57, 7.516], ["Al", 0.039, 0.831, 7.516], ["Al", 2.416, 2.201, 8.751], ["Cu", 3.615, 4.32, 9.664], ["Cu", 6.012, 4.32, 9.657], ["Al", 4.813, 2.201, 10.344], ["Al", 2.428, 3.548, 11.758], ["Al", 2.405, 0.854, 11.758], ["Al", 4.813, 2.201, 13.045], ["Cu", 6.012, 4.32, 13.882], ["Cu", 3.615, 4.32, 13.896], ["Al", 2.416, 2.201, 14.505], ["Al", 4.851, 3.496, 15.982], ["Al", -0.018, 0.905, 15.982], ["F", 1.218, 0.081, 17.085]]}, "run_times": ["r²SCAN relaxation of a bulk crystal, in VASP, 4 runs (1 to 6 atoms): 12 to 274 s each on 16 vCPUs (AMD EPYC).", "r²SCAN bands of a bulk crystal, in VASP (6 atoms): 454 s on 32 vCPUs (AMD EPYC).", "PBEsol relaxation of a bulk crystal, in VASP, 4 runs (1 to 6 atoms): 6 to 126 s each on 16 vCPUs (AMD EPYC).", "PBEsol bands of a bulk crystal, in VASP (6 atoms): 163 s on 32 vCPUs (AMD EPYC).", "RPBE relaxation of a bulk crystal, in VASP, 4 runs (1 to 6 atoms): 6 to 134 s each on 16 vCPUs (AMD EPYC).", "RPBE bands of a bulk crystal, in VASP (6 atoms): 176 s on 32 vCPUs (Intel Xeon).", "PBEsol relaxation of a film, in VASP, 9 runs (14 to 15 atoms): 198 to 1,670 s each on 16 vCPUs (AMD EPYC, Intel Xeon).", "r²SCAN relaxation of a film, in VASP, 2 runs (14 to 15 atoms): 891 to 2,899 s each on 16 vCPUs (AMD EPYC, Intel Xeon).", "r²SCAN single point of a film, in VASP, 5 runs (14 to 15 atoms): 429 to 1,896 s each on 16 vCPUs (AMD EPYC, Intel Xeon).", "r²SCAN bands of a film, in VASP, 2 runs (14 to 15 atoms): 2,291 to 5,677 s each on 16 vCPUs (AMD EPYC).", "r²SCAN single point of a bulk crystal, in VASP, 2 runs (1 to 6 atoms): 20 to 382 s each on 16 vCPUs (AMD EPYC).", "PBEsol bands of a film, in VASP, 2 runs (14 to 15 atoms): 735 to 1,016 s each on 16 vCPUs (AMD EPYC, Intel Xeon).", "PBEsol single point of a bulk crystal, in VASP, 2 runs (1 to 6 atoms): 5 to 424 s each on 16 vCPUs (AMD EPYC).", "RPBE bands of a film, in VASP, 2 runs (14 to 15 atoms): 791 to 1,155 s each on 16 vCPUs (AMD EPYC, Intel Xeon).", "RPBE single point of a bulk crystal, in VASP, 2 runs (1 to 6 atoms): 37 to 441 s each on 16 vCPUs (AMD EPYC).", "PBEsol relaxation of a film, in VASP, which ended unfinished (15 atoms): 1,776 s on 16 vCPUs (Intel Xeon).", "r²SCAN relaxation of a molecule, in VASP, 2 runs (2 atoms): 22 to 31 s each on 16 vCPUs (AMD EPYC).", "r²SCAN single point of a molecule, in VASP (2 atoms): 42 s on 16 vCPUs (AMD EPYC).", "PBEsol single point of a film, in VASP (14 atoms): 319 s on 16 vCPUs (Intel Xeon).", "PBEsol relaxation of a molecule, in VASP, 2 runs (2 atoms): 6 to 47 s each on 16 vCPUs (AMD EPYC).", "PBEsol single point of a molecule, in VASP (2 atoms): 12 s on 16 vCPUs (AMD EPYC).", "RPBE single point of a film, in VASP (14 atoms): 185 s on 16 vCPUs (Intel Xeon).", "RPBE relaxation of a molecule, in VASP, 2 runs (2 atoms): 8 to 17 s each on 16 vCPUs (AMD EPYC).", "RPBE single point of a molecule, in VASP (2 atoms): 12 s on 16 vCPUs (AMD EPYC)."]}